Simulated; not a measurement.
{"formula": "Ag4Zn5Ga2", "space_group": "P2/m", "property": "Bader charges", "method": {"name": "r²SCAN, with Bader's analysis of the density", "program": "our DFT code", "known_error": "In our tests on over 100 crystals, our DFT code's and VASP's mean charges of an element differed by 0.01 e in the median, and by about 0.3 e at most, in perchlorates, where our DFT code's match a calculation with all the electrons."}, "notes": ["Sites are numbered by element in the order of the structure's list, and are given only where an element's atoms differ by 0.05 e or more.", "A Bader charge is not an oxidation state: in a salt it's usually smaller, and in an alloy it also counts how the atoms share the space.", "Our own script averages the atoms' charges, and gives any maximum of the density on a bond between two like atoms of a non-metal or metalloid to those atoms.", "Electrons between the atoms, as in an electride, count as an atom's unless the density has a maximum there."], "values": {"mean_charges_e": {"Ag": -0.21, "Zn": 0.16, "Ga": 0.01}, "charges_of_unlike_sites_e": {"Zn1": 0.19, "Zn2": 0.18, "Zn3": 0.12}, "mean_basin_volumes_Å3": {"Ag": 17.8, "Zn": 14.2, "Ga": 16.1}}, "structure": {"cell": {"a": 6.82, "b": 2.855, "c": 8.943, "beta": 90.06}, "sites": [["Ag", "2m", 0.1119, 0, 0.7181], ["Ag", "2m", 0.2921, 0, 0.1737], ["Zn", "1b", 0, 0.5, 0], ["Zn", "2n", 0.171, 0.5, 0.4323], ["Zn", "2n", 0.3543, 0.5, 0.9149], ["Ga", "2n", 0.4505, 0.5, 0.6381]], "relaxed_in": "r²SCAN", "starting_structure": "a calculated one from the Alexandria database"}, "ground_state": {"method": "r²SCAN", "program": "our DFT code", "energy_above_hull_meV_per_atom": 63, "magnetic_order": "none"}, "run_times": {"this_property": ["Our DFT code, r²SCAN single point with Bader charges (11 atoms, 480 k-points): 22 s on 16 vCPUs (AMD EPYC)."]}}